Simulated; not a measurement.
{"formula": "Ba2Sr6Au", "space_group": "Fm-3m", "property": "magnetic ground state among collinear orders", "method": {"name": "r²SCAN", "program": "dft", "known_error": "On metals with no moment on V to Ni or in an f shell in our tests, it told rightly whether a magnet has a net moment or is an antiferromagnet in 4 of 7, gave moments to 7 of 18 that have no magnetic order, and made weak magnets' moments several times too large. Its competing phases and elements may have used any of our builds. Put on one zero, their energies agreed within 0.13 meV per atom in nine of ten, but about one magnetic run in fifty ended in another state."}, "notes": ["The moments are spins alone, and a site's is that within a sphere whose radius is about 0.4 of its atom's shortest bond.", "The values with spin–orbit coupling rest on a further run, with no atom moved and the spins started along c. All the others leave it out.", "r²SCAN can give a metal moments that are too large, or that the real one lacks, and can choose the wrong order."], "structure": {"cell": {"a": 12.507}, "sites": [["Ba", "8c", 0.25, 0.25, 0.25], ["Sr", "24e", 0.2488, 0, 0], ["Au", "4a", 0, 0, 0]], "relaxed_in": "r²SCAN", "starting_structure": "a calculated one from the Alexandria database"}, "values": {"magnetic_order": "ferromagnetic", "kind_of_order_is_decided_in_this_method": true, "net_moment_μB_per_formula_unit": 0.23, "magnetisation_T": 0.006, "site_moments_μB": {"Ba": [0.08, -0.01]}, "spin_polarisation_at_fermi_level_percent": -13, "with_spin_orbit": {"net_spin_moment_μB_per_formula_unit": 0.36}, "without_it_on_the_same_k_points": {"net_spin_moment_μB_per_formula_unit": 0.27}, "list_of_orders": null}, "ground_state": {"method": "r²SCAN", "program": "dft", "energy_above_hull_meV_per_atom": null}, "notes_on_the_results": {"notes": ["The polarisation is averaged over about 0.1 eV, and is negative since it favours the minority spin.", "This is the lowest state found from four collinear starts. With the two compared states relaxed and with the full k-points, the best other state lies 57 meV per magnetic atom higher. The atoms that count as magnetic here are half of the Ba."]}}